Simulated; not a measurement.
{"formula": "NaLu(SeO4)2", "space_group": "C2/m", "property": "refractive index and optical absorption", "method": {"name": "r²SCAN by independent particles, moved to HSE06's gap, without excitons, local fields, phonons or spin–orbit coupling", "program": "dft", "known_error": "In our tests on 54 crystals with direct gaps over 1.2 eV, it missed the refractive index measured below the gap by 3% on average, while Abbe numbers were about a quarter too high, and absorption near the edge was often only half the measured."}, "notes": ["r²SCAN puts lutetium's filled 4f level too high, so it may form the valence top here or mix into it, where a real crystal's doesn't.", "The remaining notes are on the crystal's structure and ground state.", "The gap in r²SCAN is typically 20 to 30% too narrow, by our tests."], "values": {"refractive_index_at_long_wavelengths": 1.67, "electronic_permittivity": 2.8, "refractive_index_at_589_nm": 1.69, "refractive_index_at_589_nm_by_polarisation": {"at 14° from a": 1.68, "along b": 1.68, "at 15° from c": 1.71}, "birefringence_at_long_wavelengths": 0.033, "birefringence_at_589_nm": 0.034, "abbe_number": 53, "onset_of_direct_absorption_at_1_per_μm_eV": 6.2, "onset_above_band_gap_eV": 0.53, "onset_of_direct_absorption_at_10_per_μm_eV": 6.75, "direct_absorption_at_589_nm_per_μm": 0, "efficiency_of_an_ideal_solar_cell_0.5_μm_thick_by_direct_absorption_percent": 0.0}, "structure": {"cell": {"a": 8.664, "b": 5.669, "c": 7.295, "beta": 90.82}, "sites": [["Na", "2a", 0, 0, 0], ["Lu", "2c", 0, 0, 0.5], ["Se", "4i", 0.3568, 0, 0.2563], ["O", "4i", 0.2445, 0, 0.4368], ["O", "4i", 0.2664, 0, 0.0628], ["O", "8j", 0.0313, 0.263, 0.7238]], "relaxed_in": "r²SCAN", "starting_structure": "a calculated one, made by putting other elements into a structure from the Materials Project or the Crystallography Open Database and relaxing it with the learned potential PET-OMat"}, "ground_state": {"method": "r²SCAN", "program": "dft", "energy_above_hull_meV_per_atom": 9, "magnetic_order": "none"}, "notes_on_the_results": {"notes": ["Every transition is moved up by 1.31 eV, which makes the least direct gap 5.68 eV, as in HSE06. That is also its band gap, to within 0.02 eV.", "The transition across r²SCAN's least direct gap, at Γ, is weak: its Kane energy 2|p|²/m is 0.16 eV, as a mean over polarisations. The first transition at that point whose mean Kane energy is 1 eV or more lies 0.90 eV higher.", "Direct absorption that is under 1 per μm, but can still matter in a thick piece, begins at the least direct gap of 5.68 eV.", "Some polarisation reaches 1 per μm at 6.00 eV, and at 6.59 eV all of them do, a spread of 0.59 eV. The first polarisation lies along b and the last at 27° from c, 90° apart.", "Up to 13 eV, the mean ε₂, smoothed by 0.1 eV, has peaks of 3.1 at 9.3 eV, 4.5 at 10.3 eV and 3.2 at 12.2 eV.", "The onsets share the error of HSE06's gap. In our tests on crystals other than halides to which it gave 4 to 6 eV, HSE06 missed 14 measured band gaps by 0.4 eV on average, nearly always too narrow, and 28 edges of absorption by as much, either way.", "The remaining notes are on the crystal's structure and ground state.", "The crystal lies 9 meV per atom above another structure of this formula, one built by analogy with a form of NaTmS₂O₈, in space group P2_1/m."]}, "run_times": {"this_property": ["HSE06 single point with band energies (12 atoms, 36 k-points, bands at 6 k-points): 9 s on 16 vCPUs (AMD EPYC).", "r²SCAN single point with independent-particle optics (12 atoms, 96 k-points, 48-point k-mesh for the optics, 101 bands, k·p interpolation between the k-points): 91 s on 4 vCPUs (Intel Xeon).", "r²SCAN single point with independent-particle optics (12 atoms, 96 k-points, 1 k-point for the optics, 27 empty bands): 36 s on 4 vCPUs (Intel Xeon).", "Together these used 11 vCPU-minutes."]}}